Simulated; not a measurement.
{"formula": "Sc2RuAu", "space_group": "Fm-3m", "property": "optical response and colour of a metal", "method": {"name": "r²SCAN", "program": "dft", "known_error": "In our tests on 21 metals, its reflectance near 633 nm missed the measured one by 4 percentage points in the median, but by 19 to 28 in copper, TiN and AuAl₂, and in an earlier test by 38 in VN."}, "notes": ["The spectrum is that of independent particles, without local fields or spin–orbit coupling. The free electrons' damping isn't calculated, but taken as 0.1 eV. The transitions between bands are smeared by 0.1 eV, and their lifetimes, which would smooth peaks and dips, are left out.", "A reflectance is a flat surface's at normal incidence, and the colour is that of its mirror reflection in daylight. They and ε are means over polarisations. The film is free-standing and has that mean ε, and the sunlight is AM1.5G. The sphere is far smaller than the wavelength, and a value for a range is a mean over photon energy. The dip is the lowest clear local minimum from 390 to 750 nm, and its place is only rough.", "r²SCAN puts the filled d bands of Au too high, so any transitions from them begin too low, in a true metal by some tenths of an eV.", "The lowest plasmon is taken as the first energy at which ε₁ rises through zero with an ε₂ under 2, or under 5 if that zero is sharp. The strongest peak of energy loss can lie far higher. Over 8 eV ε₁ often grazes zero, so the plasmon can be many eV wide, and another zero could have counted. Its energy hasn't been tested against measurement."], "values": {"unscreened_plasma_energy_of_free_electrons_eV": 5.78, "lowest_plasmon_eV": 12.3, "interband_onset_eV": null, "reflectance_percent": {"450 nm": 41, "550 nm": 41, "633 nm": 47, "650 nm": 49}, "permittivity_at_633_nm": {"ε1": -2.0, "ε2": 9.9}, "dip_in_reflectance": {"wavelength_nm": 400, "reflectance_percent": 40}, "interband_ε2": {"0.5 eV": 57, "0.75 eV": 54, "1 eV": 30, "1.25 eV": 15, "1.5 eV": 10, "2 eV": 9.4, "3 eV": 11, "5 eV": 8.7}, "plasmonic_quality_−ε1/ε2_at_633_nm": 0.21, "colour_CIELAB": {"L*": 71, "a*": 2, "b*": 1, "C*": 2}, "sunlight_absorbed_by_an_opaque_piece_percent": 39, "daylight_through_a_10_nm_film_percent": 38, "absorption_of_a_small_sphere_in_water_um2_per_um3": {"400 to 700 nm": 20, "700 to 1350 nm": 6.8}, "mean_interband_ε2_from_800_to_2500_nm": 32}, "structure": {"cell": {"a": 6.565}, "sites": [["Sc", "8c", 0.25, 0.25, 0.25], ["Ru", "4a", 0, 0, 0], ["Au", "4b", 0.5, 0.5, 0.5]], "relaxed_in": "r²SCAN", "starting_structure": "a calculated one from the Materials Project"}, "ground_state": {"method": "r²SCAN", "program": "dft", "energy_above_hull_meV_per_atom": 86, "magnetic_order": "none"}, "notes_on_the_results": {"notes": ["The mean ε₁ first rises through zero at 2.08 eV, but with an ε₂ of 9.7 that is too damped to count as a plasmon. The lowest zero that is sharp, or has little loss, is the plasmon at 12.30 eV.", "Up to 8 eV, the mean ε₂ of the transitions between bands has local peaks of 58 at 0.6 eV, 13 at 3.9 eV and 5.8 at 7.4 eV. It is already over 1 at 0.3 eV, the lowest energy that is looked at, so no onset is given. A clear window, in which it stays under 1 just above the plasmon, is looked for only where the plasmon lies under 5 eV.", "Between 0.5 and 5 eV, a small sphere of it in water absorbs with its most prominent peak at 2.00 eV, where its cross-section for each volume is 21 μm² per μm³ and ε is −1.4 + 9.8i. By 5 eV that cross-section has risen further, to 61. The sphere's plasmon needs ε₁ near −3.5 and a small ε₂.", "The remaining notes are on the crystal's structure and ground state.", "The crystal lies 86 meV per atom above another structure of this formula, one from Alexandria in space group P4/mmm."]}, "run_times": {"this_property": ["r²SCAN single point with independent-particle optics (4 atoms, 1,024 k-points, 67 bands, k·p interpolation between the k-points): 24 s on 4 vCPUs (AMD EPYC)."]}}